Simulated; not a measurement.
{"material": "amorphous AlGaO₃ on GaN", "family": "amorphous insulators on GaN and silicon carbide", "design": {"channel": "GaN", "host": "Ga", "guest": "Al", "share": 0.5, "nitrogen": 0}, "what": "one periodic stack of amorphous AlGaO₃ and GaN(0001), with two interfaces", "formula": "Al26Ga146H18N120O87", "method": "Quenched from the melt with the learned potential PET-MAD, and partly relaxed in r²SCAN with the channel's inner planes held. The barriers use this stack's line-up, HSE06 edges for the channel, and dielectric-dependent PBE0 edges for the vibrating glass. The channel is two mirrored halves, whose backs are capped with hydrogen and face each other across a gap.", "check_against_measurements": {"summary": "Barriers for holes were compared with 18 photoemission values from three groups, mostly of simple oxides on GaN. A change of insulator within one group's values was 0.63 eV off, against 1.03 eV for predicting no change, but among the metal oxides alone it was hardly better than predicting no change. Barriers for electrons failed the same check (1.6 eV off, no better than no change), and oxynitrides, the interface's own dipole and the other properties are unchecked.", "properties": {"barrier for holes": {"bar": "missed, with an error in a change of 0.63 eV, where 0.5 was allowed and predicting no change gives 1.03", "least_change_taken_as_resolved": "0.65 eV"}}, "failed": {"barrier for electrons": "an error in a change of 1.63 eV, against a bar of 0.50 and 1.60 for predicting no change"}}, "caveats": ["The hybrid's gaps of these glasses can miss those of real films by about 2 eV either way. Silica's is 9.9 eV against a measured 8.9 (Afanas'ev and Stesmans, 2000), and MgO's barriers on GaN are 2.3 eV for holes and 0.1 for electrons, against a measured 1.2 and 2.8 (Supardan and colleagues, 2019)."], "caution": "Some of these results are doubtful; see the notes after them.", "against_photoemission": "This very pair wasn't compared. In the check's Al₂O₃ on GaN, the insulator's conduction edge over the channel's valence edge is 0.13 eV above the median of 3 series of measurements (whose values span 0.8 eV), and the barrier for holes is within 0.1 eV of the median of 2 series of measurements (whose values span 0.8 eV). In the check's Al₀.₆₄Ti₀.₃₆O₁.₆₈ on GaN, the insulator's conduction edge over the channel's valence edge is 1.55 eV above one group's measured value, and the barrier for holes is 0.66 eV above one group's measured value. In the check's Ga₂O₃ on GaN, the insulator's conduction edge over the channel's valence edge is 0.38 eV below one group's measured value, and the barrier for holes is within 0.1 eV of one group's measured value. This design may miss by another amount.", "quench_ps": 14.1, "barriers_ev": {"electrons": 1.309, "holes": 1.365}, "r2scan_gap_at_one_k_point_ev": 1.858, "largest_force_left_ev_angstrom": 0.08, "structure_from_learned_potential": {"lattice_angstrom": [[9.567, 5.524, 0.0], [-9.567, 5.524, 0.0], [0.0, 0.0, 47.185]], "sites_fractional": [["Ga", 0.9978, 0.5031, 0.597], ["Ga", 0.164, 0.8321, 0.5953], ["Ga", 0.0027, 0.0047, 0.5945], ["Ga", 0.1668, 0.3351, 0.5937], ["Ga", 0.3301, 0.6651, 0.5941], ["Ga", 0.3346, 0.1641, 0.5933], ["Ga", 0.4964, 0.5009, 0.5957], ["Ga", 0.6622, 0.8319, 0.5945], ["Ga", 0.4943, 0.9923, 0.5926], ["Ga", 0.6671, 0.3372, 0.5937], ["Ga", 0.8349, 0.6693, 0.594], ["Ga", 0.8227, 0.1616, 0.5982], ["N", 0.1641, 0.6661, 0.5813], ["N", 0.3291, 0.9963, 0.58], ["N", 0.1679, 0.1684, 0.5804], ["N", 0.3318, 0.5008, 0.5803], ["N", 0.4975, 0.828, 0.5795], ["N", 0.4989, 0.3353, 0.5814], ["N", 0.6662, 0.6667, 0.5814], ["N", 0.8321, 0.0014, 0.5826], ["N", 0.6619, 0.1648, 0.5814], ["N", 0.8346, 0.503, 0.5806], ["N", 0.0003, 0.8368, 0.5811], ["N", 0.9928, 0.3307, 0.5838], ["Ga", 0.1662, 0.6666, 0.54], ["Ga", 0.3324, 0.9991, 0.5392], ["Ga", 0.1669, 0.1668, 0.5394], ["Ga", 0.3337, 0.5005, 0.5394], ["Ga", 0.4996, 0.8321, 0.539], ["Ga", 0.5, 0.3341, 0.5398], ["Ga", 0.6665, 0.6665, 0.54], ["Ga", 0.8331, 0.0006, 0.5404], ["Ga", 0.6666, 0.1664, 0.54], ["Ga", 0.8342, 0.5008, 0.5396], ["Ga", 0.0004, 0.8339, 0.5397], ["Ga", 0.9982, 0.333, 0.5409], ["N", 0.0, 0.5, 0.526], ["N", 0.1667, 0.8333, 0.526], ["N", 0.0, 0.0, 0.526], ["N", 0.1667, 0.3333, 0.526], ["N", 0.3333, 0.6667, 0.526], ["N", 0.3333, 0.1667, 0.526], ["N", 0.5, 0.5, 0.526], ["N", 0.6667, 0.8333, 0.526], ["N", 0.5, 0.0, 0.526], ["N", 0.6667, 0.3333, 0.526], ["N", 0.8333, 0.6667, 0.526], ["N", 0.8333, 0.1667, 0.526], ["Ga", 0.0, 0.5, 0.4845], ["Ga", 0.1667, 0.8333, 0.4845], ["Ga", 0.0, 0.0, 0.4845], ["Ga", 0.1667, 0.3333, 0.4845], ["Ga", 0.3333, 0.6667, 0.4845], ["Ga", 0.3333, 0.1667, 0.4845], ["Ga", 0.5, 0.5, 0.4845], ["Ga", 0.6667, 0.8333, 0.4845], ["Ga", 0.5, 0.0, 0.4845], ["Ga", 0.6667, 0.3333, 0.4845], ["Ga", 0.8333, 0.6667, 0.4845], ["Ga", 0.8333, 0.1667, 0.4845], ["N", 0.1667, 0.6667, 0.471], ["N", 0.3333, 1.0, 0.471], ["N", 0.1667, 0.1667, 0.471], ["N", 0.3333, 0.5, 0.471], ["N", 0.5, 0.8333, 0.471], ["N", 0.5, 0.3333, 0.471], ["N", 0.6667, 0.6667, 0.471], ["N", 0.8333, 1.0, 0.471], ["N", 0.6667, 0.1667, 0.471], ["N", 0.8333, 0.5, 0.471], ["N", 0.0, 0.8333, 0.471], ["N", 1.0, 0.3333, 0.471], ["Ga", 0.1667, 0.6667, 0.4295], ["Ga", 0.3333, 1.0, 0.4295], ["Ga", 0.1667, 0.1667, 0.4295], ["Ga", 0.3333, 0.5, 0.4295], ["Ga", 0.5, 0.8333, 0.4295], ["Ga", 0.5, 0.3333, 0.4295], ["Ga", 0.6667, 0.6667, 0.4295], ["Ga", 0.8333, 1.0, 0.4295], ["Ga", 0.6667, 0.1667, 0.4295], ["Ga", 0.8333, 0.5, 0.4295], ["Ga", 0.0, 0.8333, 0.4295], ["Ga", 1.0, 0.3333, 0.4295], ["N", 0.0, 0.5, 0.4159], ["N", 0.1667, 0.8333, 0.4159], ["N", 0.0, 0.0, 0.4159], ["N", 0.1667, 0.3333, 0.4159], ["N", 0.3333, 0.6667, 0.4159], ["N", 0.3333, 0.1667, 0.4159], ["N", 0.5, 0.5, 0.4159], ["N", 0.6667, 0.8333, 0.4159], ["N", 0.5, 0.0, 0.4159], ["N", 0.6667, 0.3333, 0.4159], ["N", 0.8333, 0.6667, 0.4159], ["N", 0.8333, 0.1667, 0.4159], ["Ga", 0.0, 0.5, 0.3745], ["Ga", 0.1667, 0.8333, 0.3745], ["Ga", 0.0, 0.0, 0.3745], ["Ga", 0.1667, 0.3333, 0.3745], ["Ga", 0.3333, 0.6667, 0.3745], ["Ga", 0.3333, 0.1667, 0.3745], ["Ga", 0.5, 0.5, 0.3745], ["Ga", 0.6667, 0.8333, 0.3745], ["Ga", 0.5, 0.0, 0.3745], ["Ga", 0.6667, 0.3333, 0.3745], ["Ga", 0.8333, 0.6667, 0.3745], ["Ga", 0.8333, 0.1667, 0.3745], ["N", 0.1667, 0.6667, 0.3609], ["N", 0.3333, 1.0, 0.3609], ["N", 0.1667, 0.1667, 0.3609], ["N", 0.3333, 0.5, 0.3609], ["N", 0.5, 0.8333, 0.3609], ["N", 0.5, 0.3333, 0.3609], ["N", 0.6667, 0.6667, 0.3609], ["N", 0.8333, 1.0, 0.3609], ["N", 0.6667, 0.1667, 0.3609], ["N", 0.8333, 0.5, 0.3609], ["N", 0.0, 0.8333, 0.3609], ["N", 1.0, 0.3333, 0.3609], ["H", 0.3333, 1.0, 0.3393], ["H", 0.1667, 0.1667, 0.3393], ["H", 0.3333, 0.5, 0.3393], ["H", 0.5, 0.8333, 0.3393], ["H", 0.6667, 0.6667, 0.3393], ["H", 0.6667, 0.1667, 0.3393], ["H", 0.8333, 0.5, 0.3393], ["H", 0.0, 0.8333, 0.3393], ["H", 1.0, 0.3333, 0.3393], ["Ga", 0.9934, 0.4993, 0.9993], ["Ga", 0.1672, 0.8297, 0.0034], ["Ga", 0.0068, 0.998, 0.9965], ["Ga", 0.1637, 0.3352, 0.9987], ["Ga", 0.3333, 0.6617, 0.9987], ["Ga", 0.3374, 0.167, 0.9992], ["Ga", 0.4951, 0.494, 0.0028], ["Ga", 0.6622, 0.8349, 0.9971], ["Ga", 0.5, 0.0019, 0.0044], ["Ga", 0.6667, 0.3325, 0.0016], ["Ga", 0.8323, 0.6673, 0.0027], ["Ga", 0.8359, 0.1669, 0.0022], ["N", 0.1655, 0.6596, 0.0133], ["N", 0.3316, 0.0002, 0.015], ["N", 0.1673, 0.1682, 0.0109], ["N", 0.3281, 0.4959, 0.0144], ["N", 0.4974, 0.8305, 0.0136], ["N", 0.4994, 0.3291, 0.0154], ["N", 0.662, 0.6685, 0.0124], ["N", 0.8364, 0.9957, 0.0113], ["N", 0.6705, 0.168, 0.0153], ["N", 0.8318, 0.5001, 0.015], ["N", 0.0015, 0.8357, 0.0144], ["N", 0.0001, 0.335, 0.0135], ["Ga", 0.1667, 0.6647, 0.0549], ["Ga", 0.333, 0.0009, 0.0559], ["Ga", 0.1667, 0.167, 0.0538], ["Ga", 0.3318, 0.4993, 0.0552], ["Ga", 0.4997, 0.8316, 0.055], ["Ga", 0.4997, 0.3321, 0.0558], ["Ga", 0.6658, 0.6675, 0.0547], ["Ga", 0.834, 0.9983, 0.054], ["Ga", 0.6677, 0.1677, 0.0561], ["Ga", 0.8336, 0.4997, 0.0557], ["Ga", 0.0004, 0.8347, 0.0554], ["Ga", 0.0009, 0.3343, 0.055], ["N", 0.0, 0.5, 0.0686], ["N", 0.1667, 0.8333, 0.0686], ["N", 0.0, 0.0, 0.0686], ["N", 0.1667, 0.3333, 0.0686], ["N", 0.3333, 0.6667, 0.0686], ["N", 0.3333, 0.1667, 0.0686], ["N", 0.5, 0.5, 0.0686], ["N", 0.6667, 0.8333, 0.0686], ["N", 0.5, 0.0, 0.0686], ["N", 0.6667, 0.3333, 0.0686], ["N", 0.8333, 0.6667, 0.0686], ["N", 0.8333, 0.1667, 0.0686], ["Ga", 0.0, 0.5, 0.1101], ["Ga", 0.1667, 0.8333, 0.1101], ["Ga", 0.0, 0.0, 0.1101], ["Ga", 0.1667, 0.3333, 0.1101], ["Ga", 0.3333, 0.6667, 0.1101], ["Ga", 0.3333, 0.1667, 0.1101], ["Ga", 0.5, 0.5, 0.1101], ["Ga", 0.6667, 0.8333, 0.1101], ["Ga", 0.5, 0.0, 0.1101], ["Ga", 0.6667, 0.3333, 0.1101], ["Ga", 0.8333, 0.6667, 0.1101], ["Ga", 0.8333, 0.1667, 0.1101], ["N", 0.1667, 0.6667, 0.1237], ["N", 0.3333, 1.0, 0.1237], ["N", 0.1667, 0.1667, 0.1237], ["N", 0.3333, 0.5, 0.1237], ["N", 0.5, 0.8333, 0.1237], ["N", 0.5, 0.3333, 0.1237], ["N", 0.6667, 0.6667, 0.1237], ["N", 0.8333, 1.0, 0.1237], ["N", 0.6667, 0.1667, 0.1237], ["N", 0.8333, 0.5, 0.1237], ["N", 0.0, 0.8333, 0.1237], ["N", 1.0, 0.3333, 0.1237], ["Ga", 0.1667, 0.6667, 0.1651], ["Ga", 0.3333, 1.0, 0.1651], ["Ga", 0.1667, 0.1667, 0.1651], ["Ga", 0.3333, 0.5, 0.1651], ["Ga", 0.5, 0.8333, 0.1651], ["Ga", 0.5, 0.3333, 0.1651], ["Ga", 0.6667, 0.6667, 0.1651], ["Ga", 0.8333, 1.0, 0.1651], ["Ga", 0.6667, 0.1667, 0.1651], ["Ga", 0.8333, 0.5, 0.1651], ["Ga", 0.0, 0.8333, 0.1651], ["Ga", 1.0, 0.3333, 0.1651], ["N", 0.0, 0.5, 0.1787], ["N", 0.1667, 0.8333, 0.1787], ["N", 0.0, 0.0, 0.1787], ["N", 0.1667, 0.3333, 0.1787], ["N", 0.3333, 0.6667, 0.1787], ["N", 0.3333, 0.1667, 0.1787], ["N", 0.5, 0.5, 0.1787], ["N", 0.6667, 0.8333, 0.1787], ["N", 0.5, 0.0, 0.1787], ["N", 0.6667, 0.3333, 0.1787], ["N", 0.8333, 0.6667, 0.1787], ["N", 0.8333, 0.1667, 0.1787], ["Ga", 0.0, 0.5, 0.2202], ["Ga", 0.1667, 0.8333, 0.2202], ["Ga", 0.0, 0.0, 0.2202], ["Ga", 0.1667, 0.3333, 0.2202], ["Ga", 0.3333, 0.6667, 0.2202], ["Ga", 0.3333, 0.1667, 0.2202], ["Ga", 0.5, 0.5, 0.2202], ["Ga", 0.6667, 0.8333, 0.2202], ["Ga", 0.5, 0.0, 0.2202], ["Ga", 0.6667, 0.3333, 0.2202], ["Ga", 0.8333, 0.6667, 0.2202], ["Ga", 0.8333, 0.1667, 0.2202], ["N", 0.1667, 0.6667, 0.2337], ["N", 0.3333, 1.0, 0.2337], ["N", 0.1667, 0.1667, 0.2337], ["N", 0.3333, 0.5, 0.2337], ["N", 0.5, 0.8333, 0.2337], ["N", 0.5, 0.3333, 0.2337], ["N", 0.6667, 0.6667, 0.2337], ["N", 0.8333, 1.0, 0.2337], ["N", 0.6667, 0.1667, 0.2337], ["N", 0.8333, 0.5, 0.2337], ["N", 0.0, 0.8333, 0.2337], ["N", 1.0, 0.3333, 0.2337], ["H", 0.3333, 1.0, 0.2554], ["H", 0.1667, 0.1667, 0.2554], ["H", 0.3333, 0.5, 0.2554], ["H", 0.5, 0.8333, 0.2554], ["H", 0.6667, 0.6667, 0.2554], ["H", 0.6667, 0.1667, 0.2554], ["H", 0.8333, 0.5, 0.2554], ["H", 0.0, 0.8333, 0.2554], ["H", 1.0, 0.3333, 0.2554], ["O", 0.3106, 0.1794, 0.7304], ["Ga", 0.3441, 0.9453, 0.9456], ["O", 0.1774, 0.5208, 0.6781], ["O", 0.2396, 0.9733, 0.9193], ["O", 0.5923, 0.3217, 0.8276], ["Ga", 0.6698, 0.0455, 0.8258], ["Ga", 0.8486, 0.6764, 0.7697], ["O", 0.2779, 0.3103, 0.6784], ["Ga", 0.5562, 0.8592, 0.7598], ["O", 0.5175, 0.1092, 0.6714], ["O", 0.6536, 0.0867, 0.9147], ["Ga", 0.703, 0.7747, 0.8085], ["Ga", 0.3318, 0.9827, 0.6525], ["Al", 0.0737, 0.2816, 0.7638], ["O", 0.1249, 0.8415, 0.7324], ["O", 0.9506, 0.4679, 0.9604], ["O", 0.9824, 0.6372, 0.7781], ["Al", 0.4676, 0.8058, 0.6521], ["Al", 0.6561, 0.4864, 0.8456], ["Al", 0.1564, 0.6611, 0.6585], ["O", 0.465, 0.5879, 0.917], ["Ga", 0.6612, 0.6694, 0.6537], ["Ga", 0.8383, 0.516, 0.6565], ["O", 0.8435, 0.6444, 0.7296], ["O", 0.9501, 0.6652, 0.9182], ["O", 0.6977, 0.6305, 0.8256], ["O", 0.658, 0.3514, 0.9633], ["O", 0.8996, 0.1591, 0.7514], ["O", 0.7682, 0.1243, 0.6374], ["O", 0.0524, 0.059, 0.7203], ["O", 0.4929, 0.0414, 0.821], ["Ga", 0.0458, 0.9999, 0.802], ["O", 0.6232, 0.3596, 0.7225], ["O", 0.7699, 0.3194, 0.7729], ["Ga", 0.8117, 0.5153, 0.9422], ["O", 0.1743, 0.2982, 0.8663], ["O", 0.5619, 0.7122, 0.7797], ["Ga", 0.3794, 0.9974, 0.7909], ["O", 0.3605, 0.16, 0.9599], ["Ga", 0.3211, 0.4921, 0.6566], ["Al", 0.5113, 0.9528, 0.8931], ["Ga", 0.9929, 0.8551, 0.6551], ["Ga", 0.3003, 0.2062, 0.7727], ["O", 0.1719, 0.9934, 0.677], ["O", 0.1389, 0.3503, 0.9574], ["O", 0.6451, 0.0076, 0.7822], ["O", 0.1514, 0.8276, 0.6353], ["Al", 0.2864, 0.819, 0.7359], ["O", 0.6381, 0.8278, 0.6337], ["O", 0.5816, 0.8405, 0.8925], ["Al", 0.7585, 0.3117, 0.7146], ["Ga", 0.1957, 0.1116, 0.9299], ["O", 0.1547, 0.3628, 0.7302], ["O", 0.6466, 0.8742, 0.9576], ["Ga", 0.4949, 0.7548, 0.9318], ["O", 0.5127, 0.4604, 0.8686], ["O", 0.6568, 0.1295, 0.8631], ["O", 0.4485, 0.4367, 0.9662], ["O", 0.3589, 0.6357, 0.9608], ["Ga", 0.9237, 0.6944, 0.8793], ["O", 0.0271, 0.0224, 0.6342], ["O", 0.4977, 0.5251, 0.6343], ["O", 0.3161, 0.6518, 0.6341], ["Al", 0.4887, 0.1815, 0.7313], ["O", 0.6646, 0.5174, 0.7738], ["O", 0.8759, 0.8422, 0.7868], ["Al", 0.5235, 0.5482, 0.7639], ["Al", 0.4956, 0.1378, 0.8513], ["O", 0.1796, 0.8229, 0.9647], ["O", 0.8383, 0.1813, 0.8145], ["O", 0.0034, 0.5376, 0.6355], ["O", 0.0471, 0.9865, 0.9567], ["Al", 0.7967, 0.1716, 0.779], ["O", 0.6399, 0.4647, 0.9225], ["O", 0.9337, 0.4334, 0.7265], ["Al", 0.6829, 0.214, 0.6539], ["O", 0.477, 0.187, 0.7704], ["O", 0.7113, 0.8839, 0.7306], ["O", 0.4539, 0.8141, 0.725], ["O", 0.2315, 0.0314, 0.793], ["O", 0.6773, 0.8827, 0.8353], ["O", 0.8711, 0.1072, 0.6896], ["O", 0.453, 0.9389, 0.6295], ["Al", 0.6682, 0.0447, 0.9492], ["O", 0.5623, 0.5985, 0.7268], ["O", 0.6289, 0.136, 0.723], ["Ga", 0.6117, 0.5782, 0.8981], ["Al", 0.0432, 0.1235, 0.8666], ["Ga", 0.6299, 0.3435, 0.789], ["Al", 0.1828, 0.9992, 0.7149], ["Al", 0.2277, 0.9807, 0.8802], ["O", 0.8571, 0.6778, 0.9647], ["O", 0.3257, 0.8221, 0.674], ["O", 0.9198, 0.3133, 0.9097], ["O", 0.7935, 0.345, 0.6786], ["O", 0.3374, 0.3025, 0.9199], ["O", 0.842, 0.6818, 0.6337], ["O", 0.8669, 0.0714, 0.8791], ["Ga", 0.3276, 0.4625, 0.9426], ["Al", 0.775, 0.9894, 0.6624], ["O", 0.1606, 0.6429, 0.7281], ["O", 0.5141, 0.0273, 0.9657], ["O", 0.4864, 0.6604, 0.6759], ["O", 0.3698, 0.9984, 0.7194], ["O", 0.3935, 0.9771, 0.8737], ["Ga", 0.1952, 0.243, 0.7117], ["Al", 0.501, 0.3353, 0.9454], ["O", 0.1158, 0.1647, 0.7796], ["O", 0.2004, 0.3347, 0.6317], ["O", 0.8337, 0.1727, 0.9625], ["O", 0.1118, 0.0603, 0.8939], ["Al", 0.1109, 0.4797, 0.7126], ["Al", 0.6747, 0.5367, 0.7137], ["Ga", 0.9581, 0.472, 0.7689], ["O", 0.3542, 0.1625, 0.864], ["O", 0.6984, 0.3511, 0.6318], ["Al", 0.5697, 0.7598, 0.7076], ["O", 0.0044, 0.0132, 0.8375], ["O", 0.6014, 0.9167, 0.6801], ["O", 0.7715, 0.7462, 0.8879], ["Al", 0.8745, 0.0384, 0.7223], ["O", 0.3794, 0.3934, 0.7732], ["O", 0.0643, 0.4084, 0.7819], ["Al", 0.5092, 0.989, 0.699], ["Ga", 0.7397, 0.8808, 0.8724], ["Ga", 0.0241, 0.8082, 0.9445], ["O", 0.4036, 0.8509, 0.9226], ["Ga", 0.1986, 0.1765, 0.6488], ["Al", 0.011, 0.6702, 0.7189], ["O", 0.7915, 0.5227, 0.8687], ["Al", 0.7948, 0.1786, 0.8896], ["Ga", 0.3351, 0.3117, 0.8762], ["O", 0.362, 0.8538, 0.7702], ["O", 0.3288, 0.1375, 0.6324], ["Al", 0.9688, 0.3307, 0.9443], ["O", 0.0089, 0.6631, 0.6808], ["O", 0.091, 0.8242, 0.8678], ["O", 0.8189, 0.8467, 0.67], ["O", 0.7019, 0.5517, 0.6772]]}, "structure_after_r2scan": {"lattice_angstrom": [[9.567, 5.524, 0.0], [-9.567, 5.524, 0.0], [0.0, 0.0, 47.185]], "sites_fractional": [["Ga", 0.9989, 0.5021, 0.5968], ["Ga", 0.1653, 0.8313, 0.5951], ["Ga", 0.0039, 0.0031, 0.5944], ["Ga", 0.1679, 0.333, 0.5939], ["Ga", 0.3311, 0.6639, 0.5939], ["Ga", 0.3358, 0.1632, 0.5933], ["Ga", 0.4974, 0.5, 0.5956], ["Ga", 0.6632, 0.8307, 0.5943], ["Ga", 0.4954, 0.9911, 0.5925], ["Ga", 0.6683, 0.3358, 0.5936], ["Ga", 0.8356, 0.6678, 0.5937], ["Ga", 0.8243, 0.1605, 0.5979], ["N", 0.1653, 0.6655, 0.5812], ["N", 0.3305, 0.9956, 0.5799], ["N", 0.169, 0.1669, 0.5804], ["N", 0.3325, 0.4995, 0.5803], ["N", 0.4986, 0.8268, 0.5795], ["N", 0.5, 0.3344, 0.5814], ["N", 0.6671, 0.6657, 0.5813], ["N", 0.8333, 0.0001, 0.5825], ["N", 0.6632, 0.1636, 0.5814], ["N", 0.8356, 0.502, 0.5805], ["N", 0.0013, 0.8355, 0.581], ["N", 0.9945, 0.3299, 0.5838], ["Ga", 0.1664, 0.6665, 0.54], ["Ga", 0.3325, 0.9991, 0.5392], ["Ga", 0.167, 0.1668, 0.5394], ["Ga", 0.3337, 0.5003, 0.5395], ["Ga", 0.4996, 0.8319, 0.539], ["Ga", 0.5001, 0.334, 0.5399], ["Ga", 0.6665, 0.6664, 0.54], ["Ga", 0.8333, 0.0005, 0.5404], ["Ga", 0.6667, 0.1663, 0.54], ["Ga", 0.8344, 0.5007, 0.5396], ["Ga", 0.0005, 0.8338, 0.5397], ["Ga", 0.9985, 0.3329, 0.541], ["N", 0.0, 0.5, 0.526], ["N", 0.1667, 0.8333, 0.526], ["N", 0.0, 0.0, 0.526], ["N", 0.1667, 0.3333, 0.526], ["N", 0.3333, 0.6667, 0.526], ["N", 0.3333, 0.1667, 0.526], ["N", 0.5, 0.5, 0.526], ["N", 0.6667, 0.8333, 0.526], ["N", 0.5, 0.0, 0.526], ["N", 0.6667, 0.3333, 0.526], ["N", 0.8333, 0.6667, 0.526], ["N", 0.8333, 0.1667, 0.526], ["Ga", 0.0, 0.5, 0.4845], ["Ga", 0.1667, 0.8333, 0.4845], ["Ga", 0.0, 0.0, 0.4845], ["Ga", 0.1667, 0.3333, 0.4845], ["Ga", 0.3333, 0.6667, 0.4845], ["Ga", 0.3333, 0.1667, 0.4845], ["Ga", 0.5, 0.5, 0.4845], ["Ga", 0.6667, 0.8333, 0.4845], ["Ga", 0.5, 0.0, 0.4845], ["Ga", 0.6667, 0.3333, 0.4845], ["Ga", 0.8333, 0.6667, 0.4845], ["Ga", 0.8333, 0.1667, 0.4845], ["N", 0.1667, 0.6667, 0.471], ["N", 0.3333, 1.0, 0.471], ["N", 0.1667, 0.1667, 0.471], ["N", 0.3333, 0.5, 0.471], ["N", 0.5, 0.8333, 0.471], ["N", 0.5, 0.3333, 0.471], ["N", 0.6667, 0.6667, 0.471], ["N", 0.8333, 1.0, 0.471], ["N", 0.6667, 0.1667, 0.471], ["N", 0.8333, 0.5, 0.471], ["N", 0.0, 0.8333, 0.471], ["N", 1.0, 0.3333, 0.471], ["Ga", 0.1667, 0.6667, 0.4295], ["Ga", 0.3333, 1.0, 0.4295], ["Ga", 0.1667, 0.1667, 0.4295], ["Ga", 0.3333, 0.5, 0.4295], ["Ga", 0.5, 0.8333, 0.4295], ["Ga", 0.5, 0.3333, 0.4295], ["Ga", 0.6667, 0.6667, 0.4295], ["Ga", 0.8333, 1.0, 0.4295], ["Ga", 0.6667, 0.1667, 0.4295], ["Ga", 0.8333, 0.5, 0.4295], ["Ga", 0.0, 0.8333, 0.4295], ["Ga", 1.0, 0.3333, 0.4295], ["N", 0.0, 0.5, 0.4159], ["N", 0.1667, 0.8333, 0.4159], ["N", 0.0, 0.0, 0.4159], ["N", 0.1667, 0.3333, 0.4159], ["N", 0.3333, 0.6667, 0.4159], ["N", 0.3333, 0.1667, 0.4159], ["N", 0.5, 0.5, 0.4159], ["N", 0.6667, 0.8333, 0.4159], ["N", 0.5, 0.0, 0.4159], ["N", 0.6667, 0.3333, 0.4159], ["N", 0.8333, 0.6667, 0.4159], ["N", 0.8333, 0.1667, 0.4159], ["Ga", 0.0, 0.5, 0.3745], ["Ga", 0.1667, 0.8333, 0.3745], ["Ga", 0.0, 0.0, 0.3745], ["Ga", 0.1667, 0.3333, 0.3745], ["Ga", 0.3333, 0.6667, 0.3745], ["Ga", 0.3333, 0.1667, 0.3745], ["Ga", 0.5, 0.5, 0.3745], ["Ga", 0.6667, 0.8333, 0.3745], ["Ga", 0.5, 0.0, 0.3745], ["Ga", 0.6667, 0.3333, 0.3745], ["Ga", 0.8333, 0.6667, 0.3745], ["Ga", 0.8333, 0.1667, 0.3745], ["N", 0.1667, 0.6667, 0.3609], ["N", 0.3333, 1.0, 0.3609], ["N", 0.1667, 0.1667, 0.3609], ["N", 0.3333, 0.5, 0.3609], ["N", 0.5, 0.8333, 0.3609], ["N", 0.5, 0.3333, 0.3609], ["N", 0.6667, 0.6667, 0.3609], ["N", 0.8333, 1.0, 0.3609], ["N", 0.6667, 0.1667, 0.3609], ["N", 0.8333, 0.5, 0.3609], ["N", 0.0, 0.8333, 0.3609], ["N", 1.0, 0.3333, 0.3609], ["H", 0.3333, 1.0, 0.3393], ["H", 0.1667, 0.1667, 0.3393], ["H", 0.3333, 0.5, 0.3393], ["H", 0.5, 0.8333, 0.3393], ["H", 0.6667, 0.6667, 0.3393], ["H", 0.6667, 0.1667, 0.3393], ["H", 0.8333, 0.5, 0.3393], ["H", 0.0, 0.8333, 0.3393], ["H", 1.0, 0.3333, 0.3393], ["Ga", 0.9948, 0.5017, 0.9989], ["Ga", 0.1684, 0.8317, 0.0029], ["Ga", 0.0084, 0.0006, 0.9962], ["Ga", 0.1652, 0.3379, 0.9983], ["Ga", 0.3351, 0.6642, 0.9982], ["Ga", 0.3387, 0.1699, 0.9988], ["Ga", 0.4967, 0.4967, 0.0025], ["Ga", 0.6636, 0.8378, 0.9968], ["Ga", 0.5008, 0.0042, 0.0038], ["Ga", 0.6681, 0.3357, 0.0011], ["Ga", 0.8342, 0.6701, 0.0021], ["Ga", 0.8374, 0.1695, 0.0019], ["N", 0.1671, 0.6619, 0.013], ["N", 0.3328, 0.0026, 0.0147], ["N", 0.1687, 0.1709, 0.0109], ["N", 0.3297, 0.4984, 0.0141], ["N", 0.4988, 0.8331, 0.0133], ["N", 0.5006, 0.3316, 0.0152], ["N", 0.664, 0.6712, 0.0122], ["N", 0.8377, 0.9983, 0.0112], ["N", 0.6715, 0.1702, 0.0149], ["N", 0.8334, 0.5027, 0.0148], ["N", 0.0032, 0.838, 0.0142], ["N", 0.0017, 0.3375, 0.0134], ["Ga", 0.1668, 0.6648, 0.0546], ["Ga", 0.3331, 0.0011, 0.0557], ["Ga", 0.1668, 0.1673, 0.0537], ["Ga", 0.3318, 0.4995, 0.055], ["Ga", 0.4997, 0.832, 0.0548], ["Ga", 0.4999, 0.3323, 0.0556], ["Ga", 0.6661, 0.6679, 0.0545], ["Ga", 0.8341, 0.9985, 0.0539], ["Ga", 0.6678, 0.168, 0.0558], ["Ga", 0.8336, 0.5, 0.0554], ["Ga", 0.0005, 0.8349, 0.0552], ["Ga", 0.0011, 0.3347, 0.0549], ["N", 0.0, 0.5, 0.0686], ["N", 0.1667, 0.8333, 0.0686], ["N", 0.0, 0.0, 0.0686], ["N", 0.1667, 0.3333, 0.0686], ["N", 0.3333, 0.6667, 0.0686], ["N", 0.3333, 0.1667, 0.0686], ["N", 0.5, 0.5, 0.0686], ["N", 0.6667, 0.8333, 0.0686], ["N", 0.5, 0.0, 0.0686], ["N", 0.6667, 0.3333, 0.0686], ["N", 0.8333, 0.6667, 0.0686], ["N", 0.8333, 0.1667, 0.0686], ["Ga", 0.0, 0.5, 0.1101], ["Ga", 0.1667, 0.8333, 0.1101], ["Ga", 0.0, 0.0, 0.1101], ["Ga", 0.1667, 0.3333, 0.1101], ["Ga", 0.3333, 0.6667, 0.1101], ["Ga", 0.3333, 0.1667, 0.1101], ["Ga", 0.5, 0.5, 0.1101], ["Ga", 0.6667, 0.8333, 0.1101], ["Ga", 0.5, 0.0, 0.1101], ["Ga", 0.6667, 0.3333, 0.1101], ["Ga", 0.8333, 0.6667, 0.1101], ["Ga", 0.8333, 0.1667, 0.1101], ["N", 0.1667, 0.6667, 0.1237], ["N", 0.3333, 1.0, 0.1237], ["N", 0.1667, 0.1667, 0.1237], ["N", 0.3333, 0.5, 0.1237], ["N", 0.5, 0.8333, 0.1237], ["N", 0.5, 0.3333, 0.1237], ["N", 0.6667, 0.6667, 0.1237], ["N", 0.8333, 1.0, 0.1237], ["N", 0.6667, 0.1667, 0.1237], ["N", 0.8333, 0.5, 0.1237], ["N", 0.0, 0.8333, 0.1237], ["N", 1.0, 0.3333, 0.1237], ["Ga", 0.1667, 0.6667, 0.1651], ["Ga", 0.3333, 1.0, 0.1651], ["Ga", 0.1667, 0.1667, 0.1651], ["Ga", 0.3333, 0.5, 0.1651], ["Ga", 0.5, 0.8333, 0.1651], ["Ga", 0.5, 0.3333, 0.1651], ["Ga", 0.6667, 0.6667, 0.1651], ["Ga", 0.8333, 1.0, 0.1651], ["Ga", 0.6667, 0.1667, 0.1651], ["Ga", 0.8333, 0.5, 0.1651], ["Ga", 0.0, 0.8333, 0.1651], ["Ga", 1.0, 0.3333, 0.1651], ["N", 0.0, 0.5, 0.1787], ["N", 0.1667, 0.8333, 0.1787], ["N", 0.0, 0.0, 0.1787], ["N", 0.1667, 0.3333, 0.1787], ["N", 0.3333, 0.6667, 0.1787], ["N", 0.3333, 0.1667, 0.1787], ["N", 0.5, 0.5, 0.1787], ["N", 0.6667, 0.8333, 0.1787], ["N", 0.5, 0.0, 0.1787], ["N", 0.6667, 0.3333, 0.1787], ["N", 0.8333, 0.6667, 0.1787], ["N", 0.8333, 0.1667, 0.1787], ["Ga", 0.0, 0.5, 0.2202], ["Ga", 0.1667, 0.8333, 0.2202], ["Ga", 0.0, 0.0, 0.2202], ["Ga", 0.1667, 0.3333, 0.2202], ["Ga", 0.3333, 0.6667, 0.2202], ["Ga", 0.3333, 0.1667, 0.2202], ["Ga", 0.5, 0.5, 0.2202], ["Ga", 0.6667, 0.8333, 0.2202], ["Ga", 0.5, 0.0, 0.2202], ["Ga", 0.6667, 0.3333, 0.2202], ["Ga", 0.8333, 0.6667, 0.2202], ["Ga", 0.8333, 0.1667, 0.2202], ["N", 0.1667, 0.6667, 0.2337], ["N", 0.3333, 1.0, 0.2337], ["N", 0.1667, 0.1667, 0.2337], ["N", 0.3333, 0.5, 0.2337], ["N", 0.5, 0.8333, 0.2337], ["N", 0.5, 0.3333, 0.2337], ["N", 0.6667, 0.6667, 0.2337], ["N", 0.8333, 1.0, 0.2337], ["N", 0.6667, 0.1667, 0.2337], ["N", 0.8333, 0.5, 0.2337], ["N", 0.0, 0.8333, 0.2337], ["N", 1.0, 0.3333, 0.2337], ["H", 0.3333, 1.0, 0.2554], ["H", 0.1667, 0.1667, 0.2554], ["H", 0.3333, 0.5, 0.2554], ["H", 0.5, 0.8333, 0.2554], ["H", 0.6667, 0.6667, 0.2554], ["H", 0.6667, 0.1667, 0.2554], ["H", 0.8333, 0.5, 0.2554], ["H", 0.0, 0.8333, 0.2554], ["H", 1.0, 0.3333, 0.2554], ["O", 0.3142, 0.1814, 0.7302], ["Ga", 0.345, 0.9459, 0.9446], ["O", 0.1775, 0.5187, 0.6777], ["O", 0.2385, 0.9767, 0.9192], ["O", 0.594, 0.3244, 0.8272], ["Ga", 0.67, 0.0481, 0.8255], ["Ga", 0.8538, 0.6812, 0.7693], ["O", 0.2827, 0.3107, 0.6785], ["Ga", 0.5603, 0.8627, 0.7593], ["O", 0.5222, 0.1088, 0.6711], ["O", 0.6576, 0.0945, 0.9147], ["Ga", 0.7073, 0.7795, 0.8079], ["Ga", 0.336, 0.9819, 0.6523], ["Al", 0.0754, 0.2841, 0.7636], ["O", 0.1281, 0.8437, 0.7317], ["O", 0.9536, 0.472, 0.96], ["O", 0.9852, 0.6406, 0.7787], ["Al", 0.4699, 0.8044, 0.652], ["Al", 0.6592, 0.4902, 0.8449], ["Al", 0.1595, 0.6609, 0.6578], ["O", 0.4687, 0.5943, 0.9161], ["Ga", 0.6632, 0.6678, 0.6536], ["Ga", 0.8408, 0.515, 0.6563], ["O", 0.8478, 0.6471, 0.7292], ["O", 0.954, 0.671, 0.9174], ["O", 0.6978, 0.6328, 0.8247], ["O", 0.6606, 0.3576, 0.9629], ["O", 0.9011, 0.1616, 0.7513], ["O", 0.7713, 0.1228, 0.6372], ["O", 0.0557, 0.0617, 0.7203], ["O", 0.4927, 0.0431, 0.8211], ["Ga", 0.0503, 0.0048, 0.8017], ["O", 0.6268, 0.3609, 0.7222], ["O", 0.772, 0.3226, 0.7724], ["Ga", 0.8157, 0.5212, 0.9415], ["O", 0.1774, 0.3058, 0.8653], ["O", 0.5667, 0.7162, 0.7792], ["Ga", 0.382, 1.0, 0.7904], ["O", 0.3625, 0.169, 0.9595], ["Ga", 0.3229, 0.4896, 0.6566], ["Al", 0.5176, 0.9624, 0.8922], ["Ga", 0.9948, 0.8518, 0.655], ["Ga", 0.3041, 0.2093, 0.7723], ["O", 0.1757, 0.997, 0.6766], ["O", 0.1421, 0.3545, 0.9572], ["O", 0.6468, 0.0108, 0.7819], ["O", 0.1547, 0.8269, 0.6351], ["Al", 0.2898, 0.8222, 0.7352], ["O", 0.6396, 0.8257, 0.6335], ["O", 0.5876, 0.849, 0.8919], ["Al", 0.7624, 0.3138, 0.7146], ["Ga", 0.1996, 0.1195, 0.9299], ["O", 0.1562, 0.3649, 0.73], ["O", 0.649, 0.879, 0.9573], ["Ga", 0.499, 0.7611, 0.9307], ["O", 0.5169, 0.4653, 0.8681], ["O", 0.6564, 0.1307, 0.8633], ["O", 0.4559, 0.4471, 0.9655], ["O", 0.3612, 0.6414, 0.9601], ["Ga", 0.9279, 0.6998, 0.8783], ["O", 0.0295, 0.0185, 0.634], ["O", 0.4994, 0.5242, 0.6342], ["O", 0.3178, 0.6507, 0.6339], ["Al", 0.4924, 0.1832, 0.731], ["O", 0.6695, 0.5211, 0.773], ["O", 0.8804, 0.8471, 0.7864], ["Al", 0.5287, 0.5522, 0.7636], ["Al", 0.4963, 0.1425, 0.8509], ["O", 0.1814, 0.8258, 0.9642], ["O", 0.8377, 0.1865, 0.8145], ["O", 0.0059, 0.5377, 0.6352], ["O", 0.05, 0.9921, 0.9566], ["Al", 0.798, 0.175, 0.7788], ["O", 0.6442, 0.4697, 0.9216], ["O", 0.9371, 0.4387, 0.7263], ["Al", 0.6883, 0.214, 0.6539], ["O", 0.4802, 0.189, 0.7701], ["O", 0.7147, 0.8867, 0.7302], ["O", 0.4582, 0.8178, 0.7245], ["O", 0.2346, 0.0346, 0.793], ["O", 0.6815, 0.887, 0.8346], ["O", 0.8753, 0.1069, 0.6892], ["O", 0.4554, 0.9371, 0.6293], ["Al", 0.6704, 0.0493, 0.949], ["O", 0.5667, 0.6013, 0.7264], ["O", 0.6332, 0.1378, 0.7228], ["Ga", 0.6158, 0.5846, 0.8975], ["Al", 0.0467, 0.1307, 0.8662], ["Ga", 0.6325, 0.3474, 0.7885], ["Al", 0.1865, 0.0025, 0.7146], ["Al", 0.2291, 0.9876, 0.88], ["O", 0.8615, 0.6827, 0.9641], ["O", 0.3279, 0.8212, 0.6737], ["O", 0.9239, 0.3183, 0.9094], ["O", 0.7979, 0.3451, 0.6786], ["O", 0.3411, 0.3104, 0.9194], ["O", 0.8432, 0.6795, 0.6334], ["O", 0.8704, 0.0781, 0.8786], ["Ga", 0.3322, 0.4692, 0.9421], ["Al", 0.7779, 0.9879, 0.6622], ["O", 0.1655, 0.6465, 0.7272], ["O", 0.5147, 0.03, 0.9652], ["O", 0.488, 0.6604, 0.6758], ["O", 0.374, 0.0012, 0.7188], ["O", 0.3951, 0.9853, 0.8741], ["Ga", 0.1988, 0.2459, 0.7118], ["Al", 0.505, 0.3431, 0.9449], ["O", 0.1194, 0.1682, 0.7789], ["O", 0.2031, 0.3306, 0.6318], ["O", 0.8362, 0.1773, 0.9623], ["O", 0.1157, 0.0693, 0.8938], ["Al", 0.1131, 0.482, 0.7123], ["Al", 0.6783, 0.5379, 0.7135], ["Ga", 0.9607, 0.4757, 0.7692], ["O", 0.3554, 0.1689, 0.8633], ["O", 0.7028, 0.3497, 0.6316], ["Al", 0.5734, 0.7616, 0.7073], ["O", 0.0079, 0.021, 0.837], ["O", 0.6048, 0.9167, 0.6798], ["O", 0.7752, 0.7512, 0.887], ["Al", 0.8779, 0.0409, 0.7222], ["O", 0.3848, 0.3966, 0.7724], ["O", 0.065, 0.4097, 0.7818], ["Al", 0.5145, 0.9907, 0.699], ["Ga", 0.7449, 0.8873, 0.8717], ["Ga", 0.028, 0.8146, 0.9436], ["O", 0.4076, 0.8564, 0.9215], ["Ga", 0.2009, 0.1723, 0.6494], ["Al", 0.0146, 0.6725, 0.7182], ["O", 0.7979, 0.5284, 0.8673], ["Al", 0.7981, 0.1843, 0.8893], ["Ga", 0.3378, 0.3195, 0.8754], ["O", 0.3651, 0.8578, 0.7696], ["O", 0.3318, 0.1361, 0.6323], ["Al", 0.9718, 0.335, 0.944], ["O", 0.0111, 0.666, 0.6801], ["O", 0.093, 0.833, 0.8665], ["O", 0.8211, 0.8449, 0.6697], ["O", 0.7029, 0.5494, 0.677]]}, "definitions": "The barrier for holes is the channel's valence edge less the insulator's, and that for electrons is the insulator's conduction edge less the channel's. By our own rule, the glass's valence edge passes over one filled level for every 20 anions, which in oxides usually puts it 0.2 to 0.7 eV under the highest, and with nitrogen can put it further. Its conduction edge passes over up to as many empty levels that are spread over fewer than ten atoms.", "notes_on_the_results": {"known_limit": "Against 12 measured cases on GaN and SiC, ten of this method's conduction edges were within about 0.8 eV, as often high as low. MgO's was about 3 eV too low, and that of an oxide of Al and Ti 1.5 eV too high. So a change in the barrier for electrons between insulators was no better than predicting none. "}, "run_times": ["r²SCAN and HSE06 on the channel's crystal (4 atoms): 11 s on 16 vCPUs (Intel Xeon).", "melt, quench and vibrations of the glass with PET-MAD, 6 runs (125 atoms): 2,563 to 3,198 s each on 4 vCPUs (AMD EPYC).", "r²SCAN relaxation of the glass in the DFT code, 6 runs (125 atoms): 83 to 258 s each on 16 vCPUs (AMD EPYC).", "levels of the glass in the DFT code, once with HSE06 and twice with dielectric-dependent PBE0, 6 runs (125 atoms): 264 to 330 s each on 16 vCPUs (AMD EPYC).", "melt and quench of the insulator on the channel with PET-MAD, 10 runs (307 atoms): 721 to 1,979 s each on 16 vCPUs (AMD EPYC, Intel Xeon).", "r²SCAN relaxation of the stack in the DFT code, 10 runs (397 atoms): 374 to 680 s each on 16 vCPUs (AMD EPYC, Intel Xeon)."]}